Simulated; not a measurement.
{"formula": "Pd4Au5Ga", "space_group": "C2/m", "property": "relaxed structure and formation energy", "method": {"name": "r²SCAN", "program": "dft", "known_error": "On alloys and other crystals with few anions or none in our tests, it missed measured formation enthalpies by 0.05 eV per atom and volumes by 1.5% on average. Its competing phases and elements may have used any of our builds. Put on one zero, their energies agreed within 0.13 meV per atom in nine of ten, but about one magnetic run in fifty ended in another state."}, "notes": ["A learned potential took the relaxation's first steps, and DFT finished it. No distortion of lower symmetry was looked for, except any that an order of spins or orbitals brings, so the crystal may be unstable against one.", "The values with spin–orbit coupling rest on a further run, with no atom moved. All the others leave it out.", "The hull is built from a list of measured and predicted phases of these elements, in the same method. Most of those were relaxed by a learned potential and then loosely by DFT, which in a few left the potential's cell as it was.", "In our tests the cohesive energies of 22 transition metals missed by 0.4 eV per atom on average, and a compound carries its elements' errors in proportion.", "The states at the Fermi level are averaged over about 0.1 eV.", "A label such as Pd1 counts that element's sites, in the structure's order.", "The formation energy is relative to fcc Pd (ferromagnetic in r²SCAN, unlike the real metal; the moments lower that metal by about 10 meV per Pd atom), fcc Au and α-Ga.", "Our list of phases has no other structure of this formula, so none was compared."], "values": {"formation_energy_eV_per_atom": -0.233, "energy_above_hull_meV_per_atom": 30, "cohesive_energy_eV_per_atom": 3.87, "band_gap_eV": 0.0, "states_at_fermi_level_per_eV_per_atom": 0.28, "unenhanced_sommerfeld_coefficient_mJ_per_K2_per_mol_of_atoms": 0.65, "density_g_per_cm3": 15.18, "volume_Å3_per_atom": 16.19, "magnetic_order": "none", "formation_energy_with_spin_orbit_eV_per_atom": -0.237, "band_gap_with_spin_orbit_eV": 0.0, "states_at_fermi_level_with_spin_orbit_per_eV_per_atom": 0.29, "dimensions_of_bonding": 3, "is_polar": false, "nearest_neighbours_Å": {"Pd–Ga": 2.59, "Pd–Au": 2.73, "Au–Au": 2.79}, "neighbours": {"Pd1": "1 Ga at 2.59 Å, 7 Au at 2.73 to 2.87 Å and 4 Pd (2 at 2.89 and 2 at 3.16 Å)", "Pd2": "2 Ga at 2.61 Å, 8 Au at 2.77 to 3.01 Å and 3 Pd (2 at 2.89 and 1 at 3.11 Å)", "Au1": "6 Au (4 at 2.79 and 2 at 2.86 Å), 2 Ga at 2.82 Å and 4 Pd at 2.99 Å [cuboctahedron]", "Au2": "7 Pd at 2.79 to 3.01 Å and 5 Au (3 at 2.86 and 2 at 2.88 Å) [cuboctahedron]", "Au3": "6 Pd at 2.73 to 2.85 Å, 4 Au (2 at 2.79 and 2 at 2.88 Å) and 2 Ga at 3.13 Å [distorted cuboctahedron]", "Ga": "6 Pd (2 at 2.59 and 4 at 2.61 Å) and 6 Au (2 at 2.82 and 4 at 3.13 Å) [distorted cuboctahedron]"}, "lowest_mixture_of_other_formulas": [{"formula": "Pd3Au8", "space_group": "C2/m", "share_of_atoms": 0.6, "formation_energy_eV_per_atom": -0.099, "structure_is_from": "Alexandria"}, {"formula": "Pd2Ga", "space_group": "Pnma", "share_of_atoms": 0.3, "formation_energy_eV_per_atom": -0.645, "structure_is_from": "the Materials Project"}, {"formula": "Pd4Au7", "space_group": "P-1", "share_of_atoms": 0.1, "formation_energy_eV_per_atom": -0.107, "structure_is_by_analogy": true}], "energy_above_that_mixture_meV_per_atom": 30}, "structure": {"cell": {"a": 14.483, "b": 4.202, "c": 5.632, "beta": 109.13}, "sites": [["Pd", "4i", 0.1873, 0, 0.591], ["Pd", "4i", 0.4151, 0, 0.2445], ["Au", "2a", 0, 0, 0], ["Au", "4i", 0.2069, 0, 0.1006], ["Au", "4i", 0.3896, 0, 0.721], ["Ga", "2c", 0, 0, 0.5]], "relaxed_in": "r²SCAN", "before_relaxation": {"source": "a calculated one from the Alexandria database", "space_group": "C2/m", "cell": {"a": 14.617, "b": 4.251, "c": 5.681, "beta": 109.21}, "sites": [["Pd", "4i", 0.1881, 0, 0.5915], ["Pd", "4i", 0.4139, 0, 0.2426], ["Au", "2a", 0, 0, 0], ["Au", "4i", 0.2063, 0, 0.1005], ["Au", "4i", 0.3904, 0, 0.7198], ["Ga", "2c", 0, 0, 0.5]]}}, "notes_on_the_results": {"notes": ["The relaxed crystal is itself among the listed phases, one from Alexandria.", "No lower state came from starting with parallel spins.", "Its electrons could fill whole bands, but these overlap the next by at least 1.26 eV."]}, "run_times": {"relaxation_and_ground_state": ["The learned potential PET-MAD, first guess at the structure, which DFT may not use (10 atoms): 11 s on 4 vCPUs (AMD EPYC).", "r²SCAN single point, 2 runs (10 atoms): 16 s (200 k-points, light settings) and 21 s (72 k-points, spin-polarised) on 4 vCPUs (AMD EPYC).", "r²SCAN single point, 3 runs (10 atoms): from 7 s (200 k-points, spin-polarised, light settings) to 14 s (576 k-points) on 16 vCPUs (AMD EPYC), summing to 31 s.", "r²SCAN relaxation, 2 runs (10 atoms, 6 steps): 16 s (243 k-points) and 27 s (576 k-points) on 16 vCPUs (AMD EPYC).", "r²SCAN single point with band energies (10 atoms, 315 k-points, bands at 433 k-points): 21 s on 16 vCPUs (AMD EPYC).", "r²SCAN single point with density of states (10 atoms, 135 k-points, 1,080-point k-mesh for the density of states): 12 s on 16 vCPUs (AMD EPYC).", "r²SCAN+SOC single point with density of states (10 atoms, 135 k-points, 1,080-point k-mesh for the density of states): 50 s on 16 vCPUs (AMD EPYC).", "Together these used 45 vCPU-minutes."]}}